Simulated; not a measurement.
{"formula": "Fe2TiO5", "space_group": "C2/c", "property": "lattice thermal conductivity", "of": {"temperature_K": 600}, "method": {"name": "the phonons' Boltzmann equation with three-phonon, four-phonon and isotope scattering but none by spins, and wave-like tunnelling between branches, on forces from r²SCAN+U", "program": "The DFT code, phono3py 4.13 and FourPhonon 1.3, with our own scripts for the force constants", "known_error": "In our test of r²SCAN near 300 K on 7 crystals with such strongly damped phonons, it was typically a factor of 1.4 from the measured value, and mostly too low. None of those was a metal or a magnet, or held hydrogen."}, "notes": ["The crystal is taken as perfectly ordered, and any mixing of its elements on one kind of site, as in a solid solution, would usually lower the conductivity, and greatly if their masses differ widely.", "The conductivity is a mean over directions, for the perfect lattice as it is at 0 K, whether or not that survives to this temperature.", "The force constants were fitted to the forces in 46 randomly displaced supercells, with Born charges found by perturbation theory with PBEsol+U, on the crystal as relaxed in that, with a U of 3.5 eV on Fe.", "The forces are those of the antiferromagnetic state that was calculated, at 0 K. Heat that the spins carry is left out, and so is their scattering of phonons. That scattering would lower the lattice's part, above all where the spins are disordered. In our test at 300 K, MnF₂, MnO and MnTe, and NiO and Fe₂O₃ with a U, came out at 0.7 to 1.4 times their measured conductivities, but Cr₂O₃ at 3.4 times.", "The strongest bonds set the cubic forces' share, which says little of a loosely held atom.", "The carriers' medians are weighted by the heat that each mode carries, and that of the free path needn't be the product of the other two. These medians follow whichever modes still carry the heat, so more scattering can raise them.", "Branches are counted from the lowest at each wavevector.", "The phonons' mesh has 450 wavevectors, and a listed mode's share of the heat is that of all its equivalent wavevectors together. The modes nearest Γ also stand for the longer waves that the mesh misses, so their shares, and those of the lowest frequencies, depend on the mesh. The four-phonon rates are sampled at random, so the lifetime and share of a mode that is scattered mostly that way can be far off.", "Tunnelling between branches is in the conductivity, and is left out of the shares of the heat and of the medians.", "The grains' walls are taken to scatter every phonon. The values by axis within one grain have the bulk crystal's tunnelling.", "The heat capacity and the diffusivity too are the vibrations' alone.", "Wavevectors q are in the reciprocal axes of the conventional cell.", "The remaining notes are on the crystal's structure and ground state.", "A real form can lie above another if it is made at high pressure or temperature. DFT can also misrank two forms, as r²SCAN puts rutile above anatase, and hcp Co above bcc.", "In our tests on oxides, the gap in r²SCAN with a U missed measured ones by 0.5 eV on average, and was about as often too wide as too narrow.", "r²SCAN+U can choose the wrong magnetic order, or give one to a crystal that really has none."], "caution": "Some of these results are doubtful; see the notes after them.", "values": {"conductivity_W_per_m_K": 3.0, "conductivity_by_axis_W_per_m_K": {"a": 2.9, "b": 3.0, "c": 3.1}, "isotopically_pure_conductivity_W_per_m_K": 3.0, "conductivity_in_100_nm_grains_W_per_m_K": 2.7, "conductivity_by_axis_within_one_100_nm_grain_W_per_m_K": {"a": 2.4, "b": 2.7, "c": 2.8}, "frequency_below_which_heat_is_carried_in_100_nm_grains_cm-1": {"50%": 90, "90%": 316}, "percent_of_heat_by_the_lowest_three_branches_in_100_nm_grains": 66, "lattice_thermal_diffusivity_mm2_per_s": 0.82, "isochoric_heat_capacity_MJ_per_m3_K": 3.66, "heat_carriers": {"median_free_path_nm": 9.8, "median_speed_km_per_s": 3.7, "median_lifetime_ps": 2.4, "percent_of_heat_capacity_that_carries_half_the_heat": 0.48}, "frequency_below_which_heat_is_carried_cm-1": {"50%": 82, "90%": 282}, "percent_of_heat_by_frequency_cm-1": {"0 to 50": 25, "50 to 100": 39, "100 to 150": 12, "150 to 200": 7, "200 to 250": 5, "250 to 300": 3, "300 to 350": 2, "350 to 400": 2, "400 to 450": 1, "over 450": 4}, "percent_of_heat_by_branch": {"1": 28, "2": 24, "3": 20, "4": 3, "5": 2, "6": 1, "7 to 48": 22}, "modes_that_carry_the_most_heat": [{"branch": 1, "at": "q = (1/5, 0, 0)", "equivalent_wavevectors": 2, "frequency_cm-1": 25, "speed_km_per_s": 3.5, "lifetime_ps": 45, "percent_of_heat": 4.8}, {"branch": 3, "at": "q = (1/5, 0, 0)", "equivalent_wavevectors": 2, "frequency_cm-1": 59, "speed_km_per_s": 8.2, "lifetime_ps": 6.6, "percent_of_heat": 3.8}, {"branch": 3, "at": "q = (0, 1/9, 0)", "equivalent_wavevectors": 2, "frequency_cm-1": 63, "speed_km_per_s": 8.2, "lifetime_ps": 5.8, "percent_of_heat": 3.7}, {"branch": 2, "at": "q = (0, 1/9, 0)", "equivalent_wavevectors": 2, "frequency_cm-1": 33, "speed_km_per_s": 4.4, "lifetime_ps": 16, "percent_of_heat": 2.9}, {"branch": 1, "at": "q = (1/5, 1/9, −1/5)", "equivalent_wavevectors": 4, "frequency_cm-1": 48, "speed_km_per_s": 3.7, "lifetime_ps": 11, "percent_of_heat": 2.8}, {"branch": 1, "at": "q = (1/5, 0, −1/5)", "equivalent_wavevectors": 2, "frequency_cm-1": 38, "speed_km_per_s": 4.0, "lifetime_ps": 14, "percent_of_heat": 2.7}, {"branch": 3, "at": "q = (1/5, 1/9, 0)", "equivalent_wavevectors": 4, "frequency_cm-1": 85, "speed_km_per_s": 7.9, "lifetime_ps": 2.7, "percent_of_heat": 2.7}, {"branch": 2, "at": "q = (1/5, 0, 0)", "equivalent_wavevectors": 2, "frequency_cm-1": 30, "speed_km_per_s": 4.2, "lifetime_ps": 17, "percent_of_heat": 2.6}], "heat_capacity_weighted_anharmonic_linewidth_percent_of_frequency": 7.5, "cubic_forces_at_classical_thermal_displacements_percent_of_harmonic": 21, "four_phonon_percent_of_heat_carrying_phonons_scattering": 16, "tunnelling_percent_of_conductivity": 36}, "structure": {"cell": {"a": 10.143, "b": 5.028, "c": 7.053, "beta": 111.07}, "sites": [["Fe", "8f", 0.1353, 0.4954, 0.2282], ["Ti", "4a", 0, 0, 0], ["O", "4e", 0, 0.8135, 0.25], ["O", "8f", 0.0823, 0.3333, 0.4505], ["O", "8f", 0.1849, 0.1523, 0.1503]], "relaxed_in": "r²SCAN+U (U = 2.5 eV on Fe and 1.4 eV on Ti)", "starting_structure": "a calculated one from the Materials Project"}, "ground_state": {"method": "r²SCAN+U", "program": "dft", "energy_above_hull_meV_per_atom": 32, "magnetic_order": "antiferromagnetic"}, "notes_on_the_results": {"notes": ["The conductivity would be 13% higher without four-phonon scattering, and unchanged in the relaxation-time approximation.", "Our own correction for the longest sound waves, which phono3py's mesh samples poorly, gives 11% of the conductivity.", "Tunnelling isn't calculated again for the mean values without four-phonon scattering, with one isotope of each element and in grains, but is held at 1.1 W/(m K).", "By the fitted force constants, the lowest optical mode at Γ is 106 cm⁻¹, with 78% of its kinetic energy on Ti and 17% on Fe; and the lowest mode of the waves that double the cell, at the zone-boundary point q = (1, 0, 0), is 71 cm⁻¹, moving the atoms mostly along c, with 54% of its kinetic energy on Ti, 33% on Fe and 13% on O.", "At 600 K its phonons are strongly damped. Heat then also shifts their frequencies, which is left out, and can change the value by a third or more.", "A separate calculation of its harmonic spectrum, by frozen waves, found no imaginary mode at its own wavevectors.", "The remaining notes are on the crystal's structure and ground state.", "Another structure of this formula, one from the Materials Project in space group Cmc2_1, lies 13 meV per atom below the crystal."]}, "run_times": {"this_property": ["Drawing of randomly displaced supercells: 3 s on 4 vCPUs (AMD EPYC).", "r²SCAN+U single point, 50 runs (spin-polarised): from 24 s (96 atoms, 4 k-points) to 2.1 min (160 atoms, 6 k-points) on 16 vCPUs (AMD EPYC), summing to 44 min.", "PBEsol+U single point (32 atoms, 36 k-points, spin-polarised): 29 s on 4 vCPUs (AMD EPYC).", "PBEsol+U single point (32 atoms, 120 k-points, spin-polarised): 19 s on 16 vCPUs (AMD EPYC).", "PBEsol+U relaxation (32 atoms, 36 k-points, spin-polarised, 6 steps): 18 s on 16 vCPUs (AMD EPYC).", "PBEsol+U single point with band energies, 2 runs (32 atoms, 120 k-points, spin-polarised): 29 s (bands at 46 k-points) and 37 s (bands at 89 k-points) on 16 vCPUs (AMD EPYC).", "PBEsol+U DFPT permittivity and Born charges with their ground state (32 atoms, 50 k-points, 6×6×6 k-mesh for the field's response in a reduced basis, spin-polarised): 8.1 min on 32 vCPUs (AMD EPYC).", "phono3py and FourPhonon, phonon Boltzmann transport with three-phonon scattering and randomly sampled four-phonon processes, after a fit of force constants to given forces (16 atoms, 450 three-phonon q-points): 5.2 min on 16 vCPUs (AMD EPYC).", "Together these used 18 vCPU-hours."]}}